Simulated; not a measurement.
{"formula": "HfZrNb2Ge2", "space_group": "I4mm", "property": "relaxed structure and formation energy", "method": {"name": "r²SCAN", "program": "dft", "known_error": "On alloys and other crystals with few anions or none in our tests, it missed measured formation enthalpies by 0.05 eV per atom and volumes by 1.5% on average. Its competing phases and elements may have used any of our builds. Put on one zero, their energies agreed within 0.13 meV per atom in nine of ten, but about one magnetic run in fifty ended in another state."}, "notes": ["A learned potential took the relaxation's first steps, and DFT finished it. No distortion of lower symmetry was looked for, except any that an order of spins or orbitals brings, so the crystal may be unstable against one.", "The values with spin–orbit coupling rest on a further run, with no atom moved. All the others leave it out.", "The hull is built from a list of measured and predicted phases of these elements, in the same method. Most of those were relaxed by a learned potential and then loosely by DFT, which in a few left the potential's cell as it was.", "In our tests the cohesive energies of 22 transition metals missed by 0.4 eV per atom on average, and a compound carries its elements' errors in proportion.", "The states at the Fermi level are averaged over about 0.1 eV.", "A label such as Ge1 counts that element's sites, in the structure's order.", "Our list of phases has no other structure of this formula, so none was compared."], "values": {"formation_energy_eV_per_atom": -0.731, "energy_above_hull_meV_per_atom": 5, "cohesive_energy_eV_per_atom": 6.18, "band_gap_eV": 0.0, "states_at_fermi_level_per_eV_per_atom": 0.45, "unenhanced_sommerfeld_coefficient_mJ_per_K2_per_mol_of_atoms": 1.06, "density_g_per_cm3": 9.02, "volume_Å3_per_atom": 18.42, "magnetic_order": "none", "formation_energy_with_spin_orbit_eV_per_atom": -0.732, "band_gap_with_spin_orbit_eV": 0.0, "states_at_fermi_level_with_spin_orbit_per_eV_per_atom": 0.45, "dimensions_of_bonding": 3, "is_polar": true, "nearest_neighbours_Å": {"Nb–Nb": 2.73, "Zr–Ge": 2.78, "Hf–Ge": 2.79}, "neighbours": {"Hf": "5 Ge at 2.79 Å, 4 Nb at 3.25 Å and 4 Zr at 3.49 Å", "Zr": "5 Ge (1 at 2.78 and 4 at 2.80 Å), 4 Nb at 3.27 Å and 4 Hf at 3.49 Å", "Nb": "4 Nb at 2.73 Å, 4 Ge at 2.79 Å, 2 Hf at 3.25 Å and 2 Zr at 3.27 Å [distorted cuboctahedron]", "Ge1": "1 Zr at 2.78 Å, 4 Nb at 2.79 Å and 4 Hf at 2.79 Å", "Ge2": "1 Hf at 2.79 Å, 4 Nb at 2.79 Å and 4 Zr at 2.80 Å"}, "shortest_distances_of_other_pairs_Å": {"Hf–Hf": 3.86, "Zr–Zr": 3.86, "Ge–Ge": 3.86}, "lowest_mixture_of_other_formulas": [{"formula": "HfNbGe", "space_group": "Pnma", "share_of_atoms": 0.5, "formation_energy_eV_per_atom": -0.696, "structure_is_by_analogy": true}, {"formula": "ZrNbGe", "space_group": "I4/mmm", "share_of_atoms": 0.5, "formation_energy_eV_per_atom": -0.777, "structure_is_by_analogy": true}], "energy_above_that_mixture_meV_per_atom": 5}, "structure": {"cell": {"a": 3.856, "c": 14.871}, "sites": [["Hf", "2a", 0, 0, 0], ["Zr", "2a", 0, 0, 0.3538], ["Nb", "4b", 0, 0.5, 0.1762], ["Ge", "2a", 0, 0, 0.541], ["Ge", "2a", 0, 0, 0.8123]], "relaxed_in": "r²SCAN", "before_relaxation": {"source": "a calculated one from the Open Quantum Materials Database", "space_group": "I4mm", "cell": {"a": 3.879, "c": 14.926}, "sites": [["Hf", "2a", 0, 0, 0], ["Zr", "2a", 0, 0, 0.3539], ["Nb", "4b", 0, 0.5, 0.1766], ["Ge", "2a", 0, 0, 0.5406], ["Ge", "2a", 0, 0, 0.8131]]}}, "notes_on_the_results": {"notes": ["The formation energy is relative to hcp Hf, ω-Zr (lower in r²SCAN than its usual form), bcc Nb and diamond Ge.", "No lower state came from starting with parallel or opposed spins."]}, "run_times": {"relaxation_and_ground_state": ["The learned potential PET-MAD, first guess at the structure, which DFT may not use (6 atoms): 14 s on 4 vCPUs (AMD EPYC).", "r²SCAN single point, 11 runs: from 9 s (6 atoms, 72 k-points, spin-polarised) to 31 s (12 atoms, 196 k-points, spin-polarised, light settings) on 4 vCPUs (AMD EPYC), summing to 3.0 min.", "r²SCAN single point, 2 runs (12 atoms, spin-polarised, light settings): 15 s (200 k-points) and 29 s (288 k-points) on 16 vCPUs (AMD EPYC).", "r²SCAN relaxation (6 atoms, 400 k-points, 6 steps): 19 s on 4 vCPUs (AMD EPYC).", "r²SCAN single point with band energies (6 atoms, 400 k-points, bands at 172 k-points): 20 s on 4 vCPUs (AMD EPYC).", "r²SCAN single point with density of states (6 atoms, 243 k-points, 1,944-point k-mesh for the density of states): 22 s on 4 vCPUs (AMD EPYC).", "r²SCAN+SOC single point with density of states (6 atoms, 243 k-points, 1,944-point k-mesh for the density of states): 24 s on 16 vCPUs (AMD EPYC).", "Together these used 35 vCPU-minutes."]}}